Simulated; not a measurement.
{"formula": "Mg4IrAu3", "space_group": "P4/mmm", "property": "Mössbauer parameters", "of": {"nucleus": "197Au"}, "method": {"name": "r²SCAN", "program": "dft", "known_error": "Those of linear gold(I) were 11 to 38% too small, and those of square-planar gold(III) up to 1.9 mm/s off, most of all where the measured one is near zero."}, "notes": ["Spin–orbit coupling is left out, which can move the gradients at and beside Ir and Au. In our tests it moved some heavy elements' by next to nothing, and Bi's in Bi₂Se₃ by over half.", "The line was fitted to shifts from −1.47 to +2.45 mm/s, so one outside that range may be further off."], "values": {"sites": {"Au1": {"isomer_shift_mm_per_s": null, "quadrupole_splitting_mm_per_s": 0.44, "Vzz_1e21_V_per_m2": 4.12, "asymmetry": 0, "Vzz_axis": "along c"}, "Au2": {"isomer_shift_mm_per_s": null, "quadrupole_splitting_mm_per_s": -1.0, "Vzz_1e21_V_per_m2": -9.43, "asymmetry": 0, "Vzz_axis": "along c (towards a neighbouring Ir)"}}}, "structure": {"cell": {"a": 3.209, "c": 12.993}, "sites": [["Mg", "2g", 0, 0, 0.1112], ["Mg", "2g", 0, 0, 0.37], ["Ir", "1c", 0.5, 0.5, 0], ["Au", "1d", 0.5, 0.5, 0.5], ["Au", "2h", 0.5, 0.5, 0.2401]], "relaxed_in": "r²SCAN", "starting_structure": "a calculated one from the Alexandria database"}, "ground_state": {"method": "r²SCAN", "program": "dft", "energy_above_hull_meV_per_atom": 6, "magnetic_order": "none"}, "notes_on_the_results": {"notes": ["The parameters are for atoms at rest. Velocities are for the γ ray of 77.3 keV. The splitting has the sign of eQVzz, for the ground level's tabulated quadrupole moment Q of +547 mb (Stone, IAEA, INDC(NDS)-0833, 2021). A site's number counts its element's sites in the structure's order.", "At Au1 the isomer shift comes out as +4.32 mm/s.", "At Au2 the isomer shift comes out as +4.15 mm/s.", "By Löwdin's projections in the DFT code, Au1's d orbitals hold 9.83 electrons, and dxy + dx²−y² − (dxz + dyz)/2 − dz² is −0.01, with z along the axis of Vzz; Au2's d orbitals hold 9.83 electrons, and dxy + dx²−y² − (dxz + dyz)/2 − dz² is +0.01, with z along the axis of Vzz. These counts move charge from anions to cations, so they compare only between sites with like neighbours, and to about 0.03 electron. A positive imbalance makes Vzz more positive, but uneven p orbitals, which aren't counted, often outweigh it.", "The isomer shift is against a source in Pt, from the density at the nucleus by a straight line that is fitted to the measured shifts of 12 sites. It misses those by nearly a fifth of their range, so the shift isn't given as a value."]}, "run_times": {"this_property": ["r²SCAN single point with electric field gradients (8 atoms, 2,888 k-points): 82 s on 4 vCPUs (Intel Xeon).", "r²SCAN single point with electric field gradients on a coarser k-mesh as a check (8 atoms, 1,452 k-points): 39 s on 4 vCPUs (Intel Xeon).", "r²SCAN single point (8 atoms, 676 k-points): 21 s on 4 vCPUs (AMD EPYC).", "Together these used 9.5 vCPU-minutes."]}}